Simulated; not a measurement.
{"formula": "BiGaTe", "space_group": "Cm", "property": "point defect", "of": {"defect": "F on Te's site", "site": ["Te", "2a", 0.2502, 0, 0.6809]}, "method": {"name": "r²SCAN+rVV10 supercell at one k-point, searched from several starting structures in PBEsol, corrected for its size, and set against HSE06's band edges", "program": "VASP 6.6.1, with our DFT code for the band edges and the permittivity, and pydefect 0.10.1 for the correction"}, "notes": ["Charges from +1 to −1 were calculated, in a supercell of 48 atoms whose images lie 10.8 Å apart. There, at one mean-value k-point, away from Γ, VASP relaxed 13 defect structures with PBEsol, and then, with r²SCAN+rVV10, the best at each charge that the defect held. A relaxation stops, often at its first step in the second functional, once it is predicted to gain under 4 meV more in the first or 8 meV in the second, and that gain is counted. One that runs out of steps may have up to 50 meV left. The size correction (after Kumagai and Oba) uses a static permittivity of 9.5 to 13.8 by axis. Of two sites it is on the one that is lowest at a charge of +1, by 0.17 eV in PBEsol. Its other charges were started only there, and on another site its levels may differ.", "Only the nearest neighbours are listed, so longer bonds may be left out.", "The remaining notes are on the crystal's structure and ground state.", "The ground state's two gaps alone don't show whether spin–orbit coupling has inverted the bands.", "Without spin–orbit coupling, the gap in r²SCAN+rVV10 of a compound of Pb, Bi or Po can be far wider than the real one, as it is in PbTe and Bi₂Te₃.", "With spin–orbit coupling a gap in r²SCAN+rVV10 is usually too narrow, unless the bands are inverted, so it needn't be nearer the real one than the gap without."], "caution": "Some of these results are doubtful; see the notes after them.", "structure": {"cell": {"a": 16.307, "b": 4.151, "c": 6.856, "beta": 115.49}, "sites": [["Bi", "2a", 0, 0, 0], ["Bi", "2a", 0.4931, 0, 0.678], ["Ga", "2a", 0.1836, 0, 0.2512], ["Ga", "2a", 0.674, 0, 0.7872], ["Te", "2a", 0.2502, 0, 0.6809], ["Te", "2a", 0.7798, 0, 0.2101]], "relaxed_in": "r²SCAN+rVV10", "starting_structure": "a calculated one from the Alexandria database"}, "values": {"host_band_gap_eV": 1.5, "stable_charges": [1, -1], "transition_levels": [{"charges": "+1/-1", "above_valence_band_eV": 0.69, "below_conduction_band_eV": 0.8}], "formation_energy_with_fermi_level_at_valence_band_top_eV": {"+1": 0.88, "0": 1.74, "-1": 2.27}, "formation_energy_with_fermi_level_in_mid_gap_eV": 1.52, "growth_for_these_energies": {"favours_the_defect": "most", "chemical_potentials_from_elements_at_0_K_eV": {"F": -3.93, "Te": -0.83}, "in_equilibrium_with": ["the phases into which the crystal would decompose, in its place", "elemental Ga", "solid GaTe from the Materials Project", "solid GaF₃ from the Materials Project"]}, "capture_of_a_carrier": {"charge_before": 0, "captures": "hole", "zero_phonon_line_eV": 0.86, "relaxation_energy_eV": 0.59, "mean_phonon_energy_meV": null, "huang_rhys_factor": null, "classical_barrier_to_nonradiative_capture_eV": null, "emission_peak_if_radiative_eV": null, "emission_width_at_300_K_eV": null}}, "ground_state": {"method": "r²SCAN+rVV10", "program": "our DFT code", "energy_above_hull_meV_per_atom": 52, "magnetic_order": "none"}, "notes_on_the_results": {"notes": ["Aligned by the mean electrostatic potential, HSE06's valence-band top lies 0.13 eV below r²SCAN+rVV10's, and its conduction-band bottom 0.20 eV above r²SCAN+rVV10's, whose gap is 1.16 eV with the supercell's settings. These values leave out spin–orbit coupling, which narrows the ground state's gap by 0.59 eV. Unless it is said below, a deep level stays put while those edges move, so its depth changes by that edge's shift.", "The level (+1/−1) takes more than one electron at once (negative U), and there the charge 0 lies 0.17 eV higher.", "At a charge of +1, it has 2 Ga at 2.02 Å, where Te had 3 Ga at 2.67 Å (of which 1 Ga is now 3.68 Å away), and lies 1.1 Å off the site. At a charge of −1, it has 2 Ga at 1.92 to 2.10 Å, where Te had 3 Ga at 2.67 Å (of which 1 Ga is now 3.19 Å away), and lies 1.0 Å off the site, and one Ga atom has moved 1.2 Å towards the defect's site.", "These energies put the crystal 52 meV per atom above its competing phases of other formulas, so it is taken as level with them, which narrows the chemical potentials' range or fixes them.", "At a charge of 0 the defect can capture a hole from the valence-band top, which frees 0.86 eV. The atoms then rearrange, by 15.9 amu^½ Å in mass-weighted distance, and give 0.59 eV to phonons, so the emission peaks at 0.27 eV. Of that relaxation, 0.03 eV is the correction for the cell's size, mostly for the ions' polarisation beyond it. The motion and its forces are only those within the cell. An atom moves by 1.5 Å or more, so that distance is too long if a like site lies nearer. By the forces that set off that motion, the phonons' mean energy is 11 meV, and so the Huang–Rhys factor is 55. That makes the band 0.19 eV wide at half its height in the cold, and 0.42 eV at 300 K. The two states' parabolas cross 0.03 eV up, which is the classical barrier to capture without light. Any error in HSE06's gap passes into these energies. This capture is at the level (+1/0), 0.86 eV above the valence-band top and 0.64 eV below the conduction-band bottom. That isn't among the levels above, since the state at a charge of 0 misses being stable by 0.17 eV where it comes nearest. In that state, with one unpaired electron and 62% of the atoms' spin on one Ga and one Bi, it has 2 Ga at 1.99 to 2.03 Å, where Te had 3 Ga at 2.67 Å (of which 1 Ga is now 3.19 Å away), and lies 0.9 Å off the site. One pair of parabolas doesn't describe so long a move, so the phonons' energy, the Huang–Rhys factor and the barrier can't be trusted. By these energies so much of what the capture frees goes to phonons that it would hardly give light, so its peak and width are only for information. In our tests in GaN, this method's emission peaks were 0.15 to 0.9 eV too low.", "F₂ is taken as no richer than at 1000 K and 1 bar, and all else is at 0 K. No growth is in equilibrium with so unstable a crystal. Its own atoms' chemical potentials are on average 0.05 eV higher than those that are used, and one element's may be many times that, which would shift the formation energies, but not the levels."], "on_the_method": {"known_error": "Twenty donors' levels were 0.15 eV from measured ones on average, but the seven deeper than 0.1 eV were 0.4 off and the worst 1.4; formation energies were 0.5 eV off for Schottky and Frenkel pairs, nearly all in halides, and a like calculation of neutral oxygen vacancies was 0.8 eV off."}}, "run_times": {"this_property": ["Our DFT code, r²SCAN single point, 2 runs (6 atoms): 8 s (48 k-points) and 18 s (200 k-points) on 4 vCPUs (AMD EPYC).", "Our DFT code, r²SCAN single point with band energies, 5 runs (6 atoms): from 10 s (48 k-points, bands at 11 k-points) to 24 s (135 k-points, bands at 4 k-points) on 4 vCPUs, summing to 90 s.", "Our DFT code, HSE06 single point with band energies (6 atoms, 80 k-points, bands at 5 k-points): 3.4 min on 16 vCPUs (Intel Xeon).", "Our DFT code, r²SCAN DFPT Γ-point phonons, permittivity and Born charges with their ground state (6 atoms, 135 k-points, 525-point k-mesh for the density and further k-points of its own for the field's response): 2.6 min on 16 vCPUs (Intel Xeon).", "pydefect, finite-size charge corrections, 13 runs: 2 s each on 4 vCPUs (Intel Xeon), summing to 26 s.", "Its runs, timed or not, include those on the perfect crystal, and any on an element, but not those behind its hull of competing phases."]}}